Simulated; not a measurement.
{"title": "Dissociative adsorption, on bare Cu(111): CCTBA dissociates at its Co–C bond", "sort": "dissociative adsorption", "process": "Steps of this sort occur in chemical vapour and atomic layer deposition. These molecules and this surface are one of many combinations that were calculated for comparison, and need not be a working process.", "equation": "CCTBA → CO* + C₁₁H₁₀Co₂O₅*", "notation": "A star marks what is bound to the surface.", "surface": "bare Cu(111)", "molecules": ["CCTBA, dicobalt hexacarbonyl tert-butylacetylene"], "series": [{"series": "on several surfaces: CCTBA dissociates at its Co–C bond", "what_changes": "the surface", "here": "bare Cu(111)"}], "method": {"slab": "The slab was cut from the bulk crystal, with 4 atomic layers. The lowest 2 are held at the bulk's places. The cell has r²SCAN+rVV10's own lattice constants. For this record DFT relaxed all but the 32 held atoms of the slab's 64 (Cu₆₄), in a periodic cell of 10.07 by 10.07 Å at 120° (0.88 nm²) that is 27.5 Å high.", "dft": "Plane-wave PAW DFT in our DFT code, with a cutoff of 540 eV (around which the plane waves fade out), a 4×4 mesh of k-points shifted from Γ by 0.5 and 0.5 of a step, Gaussian smearing of 0.2 eV and a dipole correction. Each gas is one molecule in a box, at the same cutoff. Structures were converged on r²SCAN+rVV10's own forces, to 0.03 eV/Å unless a doubt says otherwise, by our optimiser, in which a learned potential only chooses the next point. Each energy is then a single point with a search for lower electronic states, magnetic ones included. The values in rev-vdW-DF2 and RPBE are such single points on r²SCAN+rVV10's structures, and not those methods' own minima or saddles. RPBE has no dispersion term, so can put a state that dispersion binds, as it does a large adsorbed molecule, far too high.", "search": "Paths were searched with the potential PET-MAD (PET-MAD-S 1.6, learned from r²SCAN without spin), with D3(BJ) added. From 2 choices of reacting atoms it relaxed 208 poses with the bonds half made, tried to climb from 20 of them to saddles, and drove the bonds from 20 other starts, and found 34 paths, repeats included. The choices were of these sorts: over one Cu atom; with the molecule's Co brought to a Cu atom bonded to nine Cu, and its C to a Cu atom bonded to nine Cu. A second learned potential made 137 further searches for saddles and relaxed 200 poses of the adsorbed gas. 6 of the lowest paths were then tried in DFT. The record gives one that runs downhill from the gas if there is one, and otherwise the lowest, preferring those without side reactions. Each saddle has a negative curvature in DFT, and was followed down on both sides. A lower path, or another reaction altogether, may exist. Any barrier between the gas and the path's start wasn't searched for in DFT.", "zero_point_terms": "They are harmonic, from the vibrations of 10 atoms at and around the reacting bonds, with all the others held. Each is for r²SCAN+rVV10's own states, and needn't suit a method whose value is between others. None is given for a value whose free molecule isn't wholly among those atoms.", "warnings": "The optimiser's points go through the program's interface for dynamics, which can warn of a trajectory's energy whenever the search jumps to an unrelated structure. A real change of electronic state at a given structure shows against its single point, and is then listed as a doubt."}, "known_errors": ["This sort of step missed our check against measurements. Against 10 barriers from the gas to the dissociation of H₂, CH₄ and NH₃ on elemental metals, derived from experiments, r²SCAN+rVV10 was off by 0.34 eV on average (55% of their mean size), and too low in 9. Of 24 differences over 0.3 eV between those cases, r²SCAN+rVV10 had the right sign in 24, and was off by 0.26 eV (35%) on average. Most of the references are for a rigid face, where ours relaxes. That of H₂ on Ru is on the way in from the gas, where ours is a later saddle. No precursor was checked.", "In 97 random steps of this kind, searched with one potential, a second search with twice the tries found a path more than 0.1 eV lower, or one with no barrier, in 16, where barriers averaged 0.9 eV. Three slower ones hadn't ended, and neither search can find a mechanism that wasn't among its routes.", "On our structures, mostly of non-metals, VASP's single points repeated 133 of r²SCAN+rVV10's barriers to 0.008 eV on average (1% of their mean size), and 159 reaction energies to 0.012 eV (1%). A finer k-mesh moved such values by under 0.01 eV on average (under 1%), and by 0.17 eV at most.", "Energies are electronic ones, extrapolated to no smearing, with no zero-point, thermal or entropy terms and no spin–orbit coupling. They hold for this slab and coverage, and the slab's size wasn't varied for this case."], "reacting_bonds": {"site_and_mechanism": "with the molecule's Co brought to a Cu atom bonded to nine Cu, and its C to a Cu atom bonded to nine Cu", "bonds_to_break": ["Co71–C72"], "pairs_that_the_search_drew_together": ["Co71–Cu60", "C72–Cu59"]}, "outcome": "One saddle was found on the path.", "values": [{"quantity": "barrier", "definition": "The energy of the saddle less that of the path's start.", "eV": {"r²SCAN+rVV10": 0.22, "rev-vdW-DF2": 0.21, "RPBE": 0.17}, "agreement": "The slab's 2 methods with dispersion span 0.01 eV, or 5% of r²SCAN+rVV10's value.", "zero_point_term_to_add_eV": {"r²SCAN+rVV10": -0.02}}, {"quantity": "saddle's energy from the gas", "definition": "The energy of the saddle less that of the reactants apart. It's negative where the saddle lies below the gas's level.", "eV": {"r²SCAN+rVV10": -1.17, "rev-vdW-DF2": -0.39, "RPBE": 2.58}, "agreement": "The slab's 2 methods with dispersion agree on the sign, and span 0.78 eV, or 67% of r²SCAN+rVV10's value. RPBE, without dispersion, has the opposite sign to r²SCAN+rVV10."}, {"quantity": "reverse barrier", "definition": "The energy of the saddle less that of the path's end.", "eV": {"r²SCAN+rVV10": 1.33, "rev-vdW-DF2": 1.3, "RPBE": 1.46}, "agreement": "The slab's 2 methods with dispersion span 0.03 eV, or 2% of r²SCAN+rVV10's value.", "zero_point_term_to_add_eV": {"r²SCAN+rVV10": -0.02}}, {"quantity": "largest rise", "definition": "Each method's own largest rise from one state to a later one, between the reactants and the products, among the states that it calculated. In r²SCAN+rVV10 it's from the path's start to the saddle.", "eV": {"r²SCAN+rVV10": 0.22, "rev-vdW-DF2": 0.21, "RPBE": 2.58}, "agreement": "The slab's 2 methods with dispersion span 0.01 eV, or 5% of r²SCAN+rVV10's value.", "zero_point_term_to_add_eV": {"r²SCAN+rVV10": -0.02}}, {"quantity": "adsorption energy"}, {"quantity": "reaction energy", "definition": "The energy of the path's end less that of the reactants apart. It's negative where the step releases energy. The product is the minimum in which this path ends, and may not be the lowest.", "eV": {"r²SCAN+rVV10": -2.49, "rev-vdW-DF2": -1.69, "RPBE": 1.12}, "agreement": "The slab's 2 methods with dispersion agree on the sign, and span 0.80 eV, or 32% of r²SCAN+rVV10's value. RPBE, without dispersion, has the opposite sign to r²SCAN+rVV10."}], "rate_constants": {"about": "log₁₀ of rates in s⁻¹ over one saddle at one site, by harmonic transition-state theory. Each takes its method's energies, and r²SCAN+rVV10's quantum vibrations of the atoms that the zero-point terms cover, with those under 50 cm⁻¹ raised to that. The spread is that of the methods with dispersion. It isn't the whole error, since tunnelling, other paths, anharmonic motion and the other atoms' entropy are left out. None is given where a barrier is too low for the theory, or from a molecule that the method binds by under 3kT. They haven't been checked against measurements, and aren't rates of growth or etching.", "tables": [{"of": "From the path's start over the saddle. The molecule can desorb instead, so this doesn't rank gases by how readily they react.", "rates": [{"celsius": 100, "log10_per_second": {"r²SCAN+rVV10": 9.8, "rev-vdW-DF2": 9.9, "RPBE": null}, "spread_in_decades": 0.1}, {"celsius": 200, "log10_per_second": {"r²SCAN+rVV10": 10.4, "rev-vdW-DF2": 10.5, "RPBE": null}, "spread_in_decades": 0.1}, {"celsius": 300, "log10_per_second": {"r²SCAN+rVV10": 10.8, "rev-vdW-DF2": 10.9, "RPBE": null}, "spread_in_decades": 0.1}, {"celsius": 400, "log10_per_second": {"r²SCAN+rVV10": 11.1, "rev-vdW-DF2": 11.2, "RPBE": null}, "spread_in_decades": 0.1}]}, {"of": "Backwards from the path's end over the saddle.", "rates": [{"celsius": 100, "log10_per_second": {"r²SCAN+rVV10": -5.1, "rev-vdW-DF2": -4.7, "RPBE": -6.9}, "spread_in_decades": 0.4}, {"celsius": 200, "log10_per_second": {"r²SCAN+rVV10": -1.3, "rev-vdW-DF2": -1.0, "RPBE": -2.7}, "spread_in_decades": 0.3}, {"celsius": 300, "log10_per_second": {"r²SCAN+rVV10": 1.1, "rev-vdW-DF2": 1.4, "RPBE": 0.0}, "spread_in_decades": 0.3}, {"celsius": 400, "log10_per_second": {"r²SCAN+rVV10": 2.8, "rev-vdW-DF2": 3.1, "RPBE": 1.9}, "spread_in_decades": 0.3}]}]}, "notes": ["A separate search over sites and conformers found no product of this equation alone that lies more than 0.05 eV below this path's.", "In the potential, 1 of the 34 paths that were found reached the product with no saddle."], "states": {"about": "All of these are r²SCAN+rVV10's, unless a key names another method. An atom's number is its place in the cell, and a bonded neighbour is any atom within about 1.3 times the sum of the covalent radii, which at a saddle can be a mere contact. Energies count from the surface before the step, with any arriving gas far away. An imaginary wavenumber is from DFT's curvature along a direction that the optimiser's model gave, so its size is a lower limit. Stiff vibrations are the harmonic ones above 1300 cm⁻¹, of the atoms around the reacting bonds alone. Where a molecule has no bound empty level, its LUMO is a state of its box. A d band's centre is taken from 10 eV below the Fermi level to 5 eV above. The dipole is the whole cell's, and is positive where its positive end is on top.", "in_order": [{"state": "the surface before the step", "is": "a minimum", "bonded_neighbours_Å": {"Cu59": "9 Cu at 2.50 to 2.52", "Cu60": "9 Cu at 2.50 to 2.52"}, "bader_charges_e": {"Cu59": -0.03, "Cu60": -0.03}, "work_function_eV": 4.93, "d_band_centres_from_the_fermi_level_eV": {"Cu59": -2.64, "Cu60": -2.64}, "dipole_e_Å": 0.0}, {"state": "the arriving gas", "is": "a molecule of Co₂C₁₂H₁₀O₆", "lengths_Å": {"Co71–C72": 1.78}, "stiff_vibrations_per_cm": [1537, 1620, 1656, 2080, 3228], "bonded_neighbours_Å": {"Co71": "C76 1.75, C72 1.78, C74 1.78, C70 1.94, C69 1.97, Co78 2.45", "C72": "O73 1.14, Co71 1.78"}, "bader_charges_e": {"Co71": 0.66, "C72": 1.01}, "homo_lumo_gap_eV": {"r²SCAN+rVV10": 2.75}}, {"state": "the path's start", "is": "a minimum", "energy_eV": -1.39, "lengths_Å": {"Co71–C72": 1.82, "Co71–Cu60": 2.82, "C72–Cu59": 2.89}, "stiff_vibrations_per_cm": [1414, 1621, 1635, 1786, 3202], "bonded_neighbours_Å": {"Cu59": "9 Cu at 2.46 to 2.55", "Cu60": "9 Cu at 2.51 to 2.62", "Co71": "C76 1.75, C72 1.82, C74 1.85, C70 2.03, C69 2.15, Cu55 2.55, Cu56 2.60", "C72": "O73 1.18, Co71 1.82, Cu55 2.02"}, "bader_charges_e": {"Cu59": 0.01, "Cu60": 0.04, "Co71": 0.6, "C72": 0.77, "sum over the atoms from the gas": -0.89}, "work_function_eV": 4.34, "dipole_e_Å": 0.3, "other_bonds_since_the_reactants": "Cu55–Co71, Cu55–C72, Cu56–Co71, Cu56–C74, Cu57–Co78, Cu57–C83, Cu61–Co78 and Cu61–C81 formed, and Co71–Co78 parted"}, {"state": "the saddle", "is": "a saddle", "energy_eV": -1.17, "lengths_Å": {"Co71–C72": 2.26, "Co71–Cu60": 2.64, "C72–Cu59": 2.14}, "imaginary_wavenumber_per_cm": 199, "stiff_vibrations_per_cm": [1438, 1530, 1621, 1715, 3188], "bonded_neighbours_Å": {"Cu59": "C72 2.14, 9 Cu at 2.49 to 2.55", "Cu60": "9 Cu at 2.49 to 2.56, Co71 2.64, Co78 2.76", "Co71": "C76 1.74, C74 1.88, C70 1.92, C69 2.00, C72 2.26, Cu56 2.57, Cu55 2.61, Cu60 2.64, Co78 2.72", "C72": "O73 1.19, Cu55 1.93, Cu59 2.14, Co71 2.26"}, "bader_charges_e": {"Cu59": 0.08, "Cu60": -0.03, "Co71": 0.58, "C72": 0.67, "sum over the atoms from the gas": -0.84}, "work_function_eV": 4.21, "dipole_e_Å": 0.36, "other_bonds_since_the_reactants": "Cu55–Co71, Cu55–C72, Cu56–Co71, Cu56–C74, Cu57–Co78, Cu57–C83, Cu60–Co78, Cu61–Co78 and 1 more formed"}, {"state": "the path's end", "is": "a minimum", "energy_eV": -2.49, "lengths_Å": {"Co71–C72": 5.03, "Co71–Cu60": 3.49, "C72–Cu59": 2.01}, "stiff_vibrations_per_cm": [1487, 1521, 1578, 1847, 3202], "bonded_neighbours_Å": {"Cu59": "C72 2.01, 9 Cu at 2.51 to 2.55", "Cu60": "9 Cu at 2.49 to 2.54", "Co71": "C76 1.76, C74 1.77, C70 1.91, C69 1.93, Cu57 2.48, Cu56 2.53, Cu53 2.55, Co78 2.75", "C72": "O73 1.17, Cu54 2.01, Cu59 2.01, Cu55 2.04"}, "bader_charges_e": {"Cu59": 0.11, "Cu60": 0.03, "Co71": 0.52, "C72": 0.73, "sum over the atoms from the gas": -1.02}, "work_function_eV": 4.42, "dipole_e_Å": 0.26, "other_bonds_since_the_reactants": "Cu53–Co71, Cu53–C74, Cu54–C72, Cu55–C72, Cu56–Co71, Cu56–C76, Cu57–Co71, Cu57–Co78 and 4 more formed"}]}, "structures": {"about": "Positions in Å of the reacting groups and the atoms that hold them, with the vacuum along +z. The slab is periodic in its plane, so two bonded atoms may be printed a cell apart. The minima and saddles are r²SCAN+rVV10's.", "the path's start": "Cu53 2.49 5.83 12.07; Cu54 6.30 -0.74 12.10; Cu55 5.04 1.46 12.20; Cu56 3.74 3.63 12.23; Cu57 5.02 5.84 12.23; Cu59 7.58 1.46 12.09; Cu60 6.29 3.63 12.33; Cu61 7.55 5.81 12.20; Cu62 6.30 8.01 12.13; C65 6.87 1.88 17.09; C66 7.50 2.95 16.18; C67 8.10 4.03 17.10; C68 8.61 2.32 15.34; C69 6.40 3.58 15.36; C70 5.28 4.22 15.56; Co71 4.70 2.63 14.44; C72 5.55 1.06 14.10; O73 6.05 0.05 14.47; C74 3.16 3.63 14.17; O75 2.23 4.12 14.67; C76 3.87 1.82 15.75; O77 3.32 1.33 16.63; Co78 6.36 5.52 14.44; C79 6.63 6.65 15.75; O80 6.77 7.37 16.63; C81 8.15 5.58 14.11; O82 9.27 5.67 14.48; C83 4.72 6.34 14.16; O84 3.83 6.90 14.67; H85 7.64 1.50 17.77; H86 6.47 1.03 16.54; H87 6.07 2.31 17.70; H88 7.32 4.49 17.71; H89 8.82 3.55 17.77; H90 8.62 4.80 16.55; H91 8.22 1.51 14.70; H92 9.10 3.06 14.71; H93 9.37 1.88 15.99; H94 4.63 4.59 16.34", "the saddle": "Cu53 2.49 5.83 12.08; Cu54 6.28 -0.74 12.10; Cu55 5.03 1.44 12.21; Cu56 3.73 3.62 12.25; Cu57 5.00 5.86 12.25; Cu59 7.54 1.47 12.16; Cu60 6.29 3.68 12.21; Cu61 7.56 5.82 12.22; Cu62 6.29 8.03 12.12; C65 6.87 1.90 17.34; C66 7.54 2.98 16.45; C67 8.03 4.11 17.38; C68 8.73 2.38 15.72; C69 6.46 3.55 15.56; C70 5.31 4.20 15.74; Co71 4.99 2.90 14.37; C72 6.15 1.07 13.73; O73 6.53 0.29 14.54; C74 3.27 3.65 14.20; O75 2.35 3.97 14.82; C76 4.25 1.66 15.34; O77 3.73 0.90 16.01; Co78 6.31 5.28 14.46; C79 6.61 6.53 15.64; O80 6.76 7.32 16.45; C81 8.14 5.36 14.08; O82 9.20 5.46 14.57; C83 4.67 6.27 14.14; O84 3.85 6.81 14.78; H85 7.61 1.55 18.06; H86 6.54 1.05 16.75; H87 6.02 2.32 17.88; H88 7.19 4.56 17.92; H89 8.72 3.70 18.10; H90 8.55 4.89 16.82; H91 8.44 1.53 15.10; H92 9.24 3.11 15.09; H93 9.46 2.01 16.45; H94 4.65 4.57 16.51", "the path's end": "Cu53 2.50 5.83 12.25; Cu54 6.27 -0.73 12.15; Cu55 5.04 1.44 12.20; Cu56 3.78 3.62 12.25; Cu57 5.05 5.83 12.11; Cu59 7.54 1.46 12.18; Cu60 6.27 3.64 12.12; Cu61 7.54 5.82 12.25; Cu62 6.28 8.02 12.22; C65 4.35 4.39 17.78; C66 5.62 4.49 16.91; C67 6.70 5.24 17.69; C68 6.10 3.08 16.57; C69 5.19 5.30 15.71; C70 4.61 6.47 15.49; Co71 3.96 5.18 14.24; C72 6.33 0.68 13.58; O73 6.36 0.60 14.75; C74 2.33 5.85 14.39; O75 1.38 6.16 14.98; C76 3.57 3.47 14.43; O77 3.19 2.50 14.94; Co78 6.30 6.62 14.40; C79 7.40 7.42 15.52; O80 8.12 7.99 16.21; C81 7.56 5.29 14.23; O82 8.34 4.56 14.71; C83 5.61 8.33 14.07; O84 5.18 9.29 14.58; H85 4.58 3.80 18.67; H86 3.54 3.89 17.25; H87 4.01 5.38 18.10; H88 6.39 6.26 17.93; H89 6.88 4.71 18.63; H90 7.64 5.27 17.14; H91 5.31 2.49 16.11; H92 6.96 3.10 15.90; H93 6.40 2.57 17.49; H94 4.15 7.29 16.02"}, "run_times": ["search for the step's paths with the learned potential PET-MAD and D3(BJ) (94 atoms): 4,750 s on 16 vCPUs (AMD EPYC).", "first guesses at the step's saddles with the learned potential PET-MAD and D3(BJ) (94 atoms): 619 s on 16 vCPUs (AMD EPYC).", "searches for saddles and their ends with a learned potential, and not DFT, 3 runs (94 atoms): 15 to 225 s each on one shared H100.", "turning groups about their bonds, with no energies: 6 s on 4 vCPUs (Intel Xeon).", "relaxations with a learned potential, and not DFT, 2 runs (94 atoms): 54 to 99 s each on one shared H100.", "checks of the proposed structures with the learned potential PET-MAD and D3(BJ), 2 runs (94 atoms): 25 to 261 s each on 8 vCPUs (AMD EPYC).", "r²SCAN+rVV10 relaxation in our DFT code, with the learned potential PET-MAD choosing the steps, 9 runs (64 to 94 atoms): 187 to 2,066 s each on 16 vCPUs (AMD EPYC, Intel Xeon).", "r²SCAN+rVV10 single point in our DFT code, with a search for lower electronic states, 10 runs (64 to 94 atoms): 1,081 to 3,649 s each on 16 vCPUs (AMD EPYC, AMD EPYC 9755, Intel Xeon).", "r²SCAN+rVV10 relaxation of a molecule in our DFT code, with the learned potential PET-MAD choosing the steps (30 atoms): 80 s on 16 vCPUs (AMD EPYC).", "r²SCAN+rVV10 single point of a molecule in our DFT code, with a search for lower electronic states (30 atoms): 122 s on 16 vCPUs (AMD EPYC).", "r²SCAN+rVV10 search for saddles and their ends in our DFT code, with the learned potential PET-MAD choosing the steps (94 atoms): 13,936 s on 16 vCPUs (Intel Xeon).", "a run of our DFT code that needed more memory, 4 runs (94 atoms): 917 to 2,294 s each on 16 vCPUs (AMD EPYC, AMD EPYC 9755, Intel Xeon).", "r²SCAN+rVV10 single point in our DFT code, with a search for lower electronic states, 2 runs (94 atoms): 1,004 to 3,255 s each on 32 vCPUs (AMD EPYC, Intel Xeon).", "search for the lowest product with the learned potential PET-MAD and D3(BJ) (94 atoms): 591 s on 16 vCPUs (AMD EPYC).", "rev-vdW-DF2 single point of a molecule in our DFT code, with a search for lower electronic states (30 atoms): 30 s on 16 vCPUs (AMD EPYC).", "RPBE single point of a molecule in our DFT code, with a search for lower electronic states (30 atoms): 107 s on 16 vCPUs (Intel Xeon).", "rev-vdW-DF2 single point in our DFT code, with a search for lower electronic states (64 atoms): 429 s on 16 vCPUs (AMD EPYC).", "RPBE single point in our DFT code, with a search for lower electronic states (64 atoms): 362 s on 16 vCPUs (AMD EPYC).", "rev-vdW-DF2 single points on 3 structures in our DFT code, with a search for lower electronic states (94 atoms): 3,473 s on 32 vCPUs (Intel Xeon).", "RPBE single points on 3 structures in our DFT code, with a search for lower electronic states (94 atoms): 774 s on 32 vCPUs (AMD EPYC).", "r²SCAN+rVV10 force constants by finite differences in our DFT code, 5 runs (30 to 94 atoms): 670 to 7,124 s each on 16 vCPUs (AMD EPYC, AMD EPYC 9755, Intel Xeon)."]}